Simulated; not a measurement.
{"formula": "Ti5As2S", "space_group": "Pbam", "property": "orbital make-up of the electronic states", "method": {"name": "r²SCAN, with Löwdin's projections of the states", "program": "our DFT code", "known_error": "In our tests on 61 crystals, our DFT code and VASP agreed within 0.05 eV on a centre and 1 point on a share nine times in ten, but another choice of orbitals often changes a share by 10 to 60% of itself, and typically moves a centre by 0.1 eV, or by 0.3 for an early metal's d and 0.7 for a metal's p."}, "notes": ["Our DFT code projects the states on free atoms' orbitals, made orthogonal by Löwdin's method, and our own script averages over energy, so counts and shares are approximate.", "A shell's centre is the mean energy of the middle 80% of its filled states, over all its element's atoms, and its marks are the means around their 10% and 90% points. Its count includes its share of the bonds, so a formally empty shell has one too.", "Energies are from the Fermi level, and states are counted down to −17 eV. A shell may have gaps between its marks, so its centre is a mean and needn't be a level. Weight in a distant band can pull a mark far out, and the centre too.", "Densities of states are of both spins, and are converged to about 5%, except beside narrow peaks and in dips. Those at the Fermi level are averaged over about 0.1 eV, so beside a steep edge they take in its tail.", "The rest of the states lies in shells that aren't named, such as most elements' outer s, or in no orbital, as between the atoms. Most metals' empty p shells aren't projected on, so their neighbours' counts and shares take in part of that weight."], "structure": {"cell": {"a": 6.884, "b": 10.111, "c": 3.584}, "sites": [["Ti", "2a", 0, 0, 0], ["Ti", "4g", 0.1526, 0.2968, 0], ["Ti", "4h", 0.2053, 0.5738, 0.5], ["As", "4h", 0.0743, 0.8235, 0.5], ["S", "2c", 0, 0.5, 0]], "relaxed_in": "r²SCAN", "starting_structure": "a calculated one from the Alexandria database"}, "values": {"filled_shells": {"Ti 3d": {"electrons_per_atom": 3.1, "centre_eV": -2.01, "lower_mark_eV": -6.2, "upper_mark_eV": -0.3}, "As 4s": {"electrons_per_atom": 1.5, "centre_eV": -12.28, "lower_mark_eV": -12.9, "upper_mark_eV": -10.9}, "As 4p": {"electrons_per_atom": 3.9, "centre_eV": -4.36, "lower_mark_eV": -6.0, "upper_mark_eV": -3.1}, "S 3p": {"electrons_per_atom": 4.5, "centre_eV": -6.31, "lower_mark_eV": -7.1, "upper_mark_eV": -4.8}}, "states_at_the_fermi_level_per_eV_per_atom": 0.45, "mean_states_per_eV_per_atom_in_ranges_from_the_fermi_level": {"−1.5 to 0 eV": 0.74, "−0.3 to 0 eV": 0.59, "0 to 0.3 eV": 0.68, "0 to 1.5 eV": 0.93}, "shares_at_the_fermi_level_percent": {"Ti 3d": 90, "As 4p": 2, "S 3p": 2, "the rest": 6}, "states_at_the_fermi_level_per_eV_per_atom_of_its_element": {"Ti 3d": 0.64, "As 4s": 0.005, "As 4p": 0.037, "S 3p": 0.063}}, "ground_state": {"method": "r²SCAN", "program": "our DFT code", "energy_above_hull_meV_per_atom": 37, "magnetic_order": "none"}, "notes_on_the_results": {"notes": ["Within 1.5 eV of the Fermi level the density of states, per eV and atom and averaged over about 0.1 eV, is highest (1.48) at +1.30 eV. Within 1.5 eV of the Fermi level it is lowest (0.43) at −0.05 eV."]}, "run_times": {"this_property": ["Our DFT code, r²SCAN single point with density of states (16 atoms, 200 k-points, 1,260-point k-mesh for the density of states): 63 s on 16 vCPUs (AMD EPYC)."]}}